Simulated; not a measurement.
{"formula": "YHBr2", "space_group": "R3m", "property": "relaxed structure and formation energy", "method": {"name": "r²SCAN+rVV10", "program": "dft", "known_error": "On layered crystals in our tests, it missed measured formation enthalpies by 0.08 eV per atom and volumes by 1.9% on average. Its competing phases and elements may have used any of our builds. Put on one zero, their energies agreed within 0.13 meV per atom in nine of ten, but about one magnetic run in fifty ended in another state."}, "notes": ["A learned potential took the relaxation's first steps, and DFT finished it. No distortion of lower symmetry was looked for, except any that an order of spins or orbitals brings, so the crystal may be unstable against one.", "The hull is built from a list of measured and predicted phases of these elements, in the same method. Most of those were relaxed by a learned potential and then loosely by DFT, which in a few left the potential's cell as it was.", "In our tests the cohesive energies of 22 transition metals missed by 0.4 eV per atom on average, and a compound carries its elements' errors in proportion.", "The formation energy leaves out zero-point energy, which matters with so much hydrogen.", "A label such as Br1 counts that element's sites, in the structure's order.", "The formation energy is relative to hcp Y (ferromagnetic in r²SCAN+rVV10, unlike the real metal; the moments lower that metal by about 40 meV per Y atom), H₂ molecules and solid Br₂.", "The gap of a halide in r²SCAN+rVV10 is typically 25 to 35% too narrow, by our tests."], "structure": {"cell": {"a": 3.816, "c": 21.022}, "sites": [["Y", "3a", 0, 0, 0], ["H", "3a", 0, 0, 0.3333], ["Br", "3a", 0, 0, 0.5758], ["Br", "3a", 0, 0, 0.7575]], "relaxed_in": "r²SCAN+rVV10", "before_relaxation": {"source": "a calculated one from the Alexandria database", "space_group": "R3m", "cell": {"a": 3.848, "c": 22.599}, "sites": [["Y", "3a", 0, 0, 0], ["H", "3a", 0, 0, 0.3333], ["Br", "3a", 0, 0, 0.5817], ["Br", "3a", 0, 0, 0.7516]]}}, "values": {"formation_energy_eV_per_atom": -1.758, "energy_above_hull_meV_per_atom": 0, "cohesive_energy_eV_per_atom": 4.17, "band_gap_eV": 4.0, "gap_is_direct": false, "least_direct_gap_eV": 4.1, "density_g_per_cm3": 4.69, "volume_Å3_per_atom": 22.09, "magnetic_order": "none", "dimensions_of_bonding": 2, "is_polar": true, "nearest_neighbours_Å": {"Y–H": 2.2, "Y–Br": 2.92}, "neighbours": {"Y": "3 H at 2.20 Å and 6 Br at 2.92 Å", "H": "3 Y at 2.20 Å", "Br1": "3 Y at 2.92 Å", "Br2": "3 Y at 2.92 Å"}, "shortest_distances_of_other_pairs_Å": {"Y–Y": 3.82}, "lowest_mixture_of_other_formulas": [{"formula": "YBr3", "space_group": "C2/m", "share_of_atoms": 0.5, "formation_energy_eV_per_atom": -2.13, "structure_is_from": "the Materials Project"}, {"formula": "YH2Br", "space_group": "R-3m", "share_of_atoms": 0.5, "formation_energy_eV_per_atom": -1.265, "structure_is_by_analogy": true}], "energy_above_that_mixture_meV_per_atom": -60}, "notes_on_the_results": {"notes": ["Through its 3 H and 6 Br, Y shares faces with 6 Y.", "The strongest bonds, judged by their lengths, form layers, and the shortest contact between those is Br–Br at 3.87 Å.", "Another structure of this formula, one built by analogy with a form of LaHBr₂, in space group P6_3/mmc, is level with the crystal, and has nearly the same volume.", "No moments survive from a start with parallel spins.", "The band gap is indirect, from the zone-boundary point k = (0, 0, 1.5) to a point near k = (0.16, 0, 0). The least direct gap lies at the zone-boundary point k = (0, 0, 1.5). Here k is in the reciprocal axes of the conventional cell."]}, "run_times": {"relaxation_and_ground_state": ["The learned potential PET-MAD, first guess at the structure, which DFT may not use (4 atoms): 11 s on 4 vCPUs (AMD EPYC).", "r²SCAN+rVV10 single point (4 atoms, 108 k-points, spin-polarised): 6 s on 4 vCPUs (Intel Xeon).", "r²SCAN+rVV10 relaxation, 2 runs (4 atoms): 10 s (500 k-points, 2 steps) and 12 s (108 k-points, 7 steps) on 4 vCPUs (Intel Xeon).", "r²SCAN+rVV10 single point with band energies, 2 runs (4 atoms, 108 k-points): 6 s (bands at 15 k-points) and 9 s (bands at 96 k-points) on 4 vCPUs (Intel Xeon).", "Together these used 3.6 vCPU-minutes."]}}